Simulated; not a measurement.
{"formula": "LiSbS2", "space_group": "R-3", "property": "Mössbauer parameters", "of": {"nucleus": "121Sb"}, "method": {"name": "r²SCAN", "program": "dft", "known_error": "In our tests its isomer shifts missed 16 measured ones by 0.5 mm/s on average, and its quadrupole couplings missed 83 measured ones of various elements, three of them Sb's, by 10% in the median."}, "notes": ["The parameters are for atoms at rest. Velocities are for the γ ray of 37.13 keV. The coupling is eQVzz, for the ground level's tabulated quadrupole moment Q of −543 mb (Stone, IAEA, INDC(NDS)-0833, 2021).", "The isomer shift is against InSb, from the density at the nucleus by a straight line that is fitted to the measured shifts of 16 sites. In our tests that line put InSb itself at +0.47 mm/s, and not at zero. How well it ranks similar crystals hasn't been tested.", "Spin–orbit coupling is left out, which can move the gradients at and beside Sb. In our tests it moved some heavy elements' by next to nothing, and Bi's in Bi₂Se₃ by over half.", "The remaining notes are on the crystal's structure and ground state.", "A real form can lie above another if it is made at high pressure or temperature. DFT can also misrank two forms, as r²SCAN puts rutile above anatase, and hcp Co above bcc.", "The gap in r²SCAN is typically 20 to 30% too narrow, by our tests."], "caution": "The crystal's structure or ground state is in some doubt; see the notes after the results.", "structure": {"cell": {"a": 14.029, "c": 9.398}, "sites": [["Li", "18f", 0.0124, 0.4222, 0.1747], ["Sb", "18f", 0.0515, 0.8788, 0.8169], ["S", "18f", 0.0054, 0.5796, 0.338], ["S", "18f", 0.0477, 0.8714, 0.3168]], "relaxed_in": "r²SCAN", "starting_structure": "a calculated one from the Materials Project"}, "values": {"sites": {"Sb": {"isomer_shift_mm_per_s": -4.27, "quadrupole_coupling_mm_per_s": 11.68, "Vzz_1e21_V_per_m2": -26.6, "asymmetry": 0.38, "Vzz_axis": "at 34° to its shortest bond (to S)"}}}, "ground_state": {"method": "r²SCAN", "program": "dft", "energy_above_hull_meV_per_atom": 16, "magnetic_order": "none"}, "notes_on_the_results": {"notes": ["By Löwdin's projections, Sb's valence shell holds 1.78 s and 2.48 p electrons, of which the p orbital along the axis of Vzz holds 0.99 electrons, and the two across it 0.75 each on average. These counts move charge from anions to cations, so they compare only between sites with like neighbours, and to about 0.03 electron. In our tests such counts followed large changes of a gradient, but not always those of about 10%. In a few test crystals an s electron was worth about −19 mm/s of shift, and a p electron +1.", "The remaining notes are on the crystal's structure and ground state.", "The crystal lies 16 meV per atom above another structure of this formula, one from our own calculations in space group Pnma."]}, "run_times": {"this_property": ["r²SCAN single point with electric field gradients (24 atoms, 100 k-points): 10 s on 16 vCPUs (AMD EPYC).", "r²SCAN single point (24 atoms, 100 k-points): 8 s on 16 vCPUs (AMD EPYC).", "Together these used 4.8 vCPU-minutes."]}}